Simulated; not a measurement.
{"property": "adsorption energy", "adsorbate": "NH3", "adsorbate_name": "ammonia", "adsorbate_formula": "H3N", "surface": "bare rutile SnO₂(110)", "series": ["Adsorption of the hydrides of C, N, O and F on bare rutile SnO₂(110), changing the element", "Adsorption of the hydrides of group 15 on bare rutile SnO₂(110), changing the element", "Adsorption of NHx on bare rutile SnO₂(110), changing the number of H", "Adsorption of NH3 on bare oxides, changing the oxide", "Adsorption of NH3 on the bare (110) faces of rutile oxides, changing the metal", "Adsorption of NH3 on rutile SnO₂(110), changing how the surface is ended"], "definition": "The energy of the slab with one adsorbate, less those of the relaxed clean slab and the free adsorbate, so that a negative one means binding. It has no zero-point, thermal or spin–orbit term.", "method": "Plane-wave PAW DFT, with a dipole correction and Gaussian smearing of 0.01 eV, extrapolated to none. r²SCAN+rVV10 relaxed the slabs at a cutoff of 570 eV with the Γ point. rev-vdW-DF2, RPBE-D3, HSE06-D3 and ωB97M-V are self-consistent single points on those structures, at 510 eV (570 for ωB97M-V). D3 is the dftd3 library's, with zero damping for RPBE and Becke–Johnson damping for HSE06. The free adsorbate is in a box, at Γ. The DFT code's cutoffs are the middle of a smooth edge, and its single points have its search for lower electronic states. The slab's runs have no spin, and that with the adsorbate was tested for a magnetic state.", "slab": "The slab was cut from the bulk crystal, with 4 trilayers, of which the lowest 2 are held. Its back is bare and relaxed. Its cell has 96 O and 48 Sn, and one adsorbate on one side, which is 0.78 per nm².", "search": "The learned potential PET-MAD with D3 proposed poses from 80 starts and 48 further moves. DFT took a few steps in 2 trials, and went on to relax 1. The search was for the whole molecule, and didn't look for its reactions, whose products may lie much lower. Starts were put in contact, so a barrier may lie between the gas and a structure here.", "known_errors": "Against 25 measured energies of small molecules on bare MgO, TiO₂ and ZnO, r²SCAN+rVV10 passed our check. It missed them by 0.12 eV on average (20% of their mean), always binding too strongly, and changes between like cases by 0.08 eV (23%). The other methods' errors in the energies were 9% in rev-vdW-DF2, 17% in RPBE-D3, 24% in HSE06-D3 and 19% in ωB97M-V. In 76 adsorptions of molecules on silicon and, less often, its oxide and nitride, mostly weak ones, the mean differences from our values corrected to CCSD(T) were 8% (0.05 eV) for r²SCAN+rVV10, 10% for rev-vdW-DF2, 12% for ωB97M-V, 15% for RPBE-D3 and 17% for HSE06-D3. In 70 random cases, two searches that were at least as thorough as this one differed by over 0.05 eV in five (by up to 1.2 eV, or about 50%), and in a sixth only one of them found a minimum with the molecule whole. So a lower structure is missed in a few per cent or more. In 25 cases, 1.3 to 2 times the area moved the energy by 0.02 eV on average (1%), and 0.19 at most. In 27 cases on nine crystalline faces, a slab half as thick again moved it by 0.01 eV on average (1%) and 0.08 at most, but on rutile TiO₂(110) the thickness moved it by up to 0.3 eV (12%).", "notes": ["Binding on this face changes with the number of layers. On the bare slab, split water is bound about 0.1 eV (6%) more weakly than with five or six."], "adsorption_energy_eV": {"r²SCAN+rVV10": -1.98, "rev-vdW-DF2": -1.74, "RPBE-D3": -1.58, "HSE06-D3": -1.96, "ωB97M-V": -2.01}, "agreement": "The 5 functionals agree on the sign. They span 0.43 eV, or 22% of r²SCAN+rVV10's value.", "log10_of_the_desorption_rate_per_s": {"about": "Only an estimate, which takes the binding energy for the barrier. Its prefactor of 1e15 per second is assumed, and could be off by two or three powers of ten. Each 0.1 eV of error in the energy is about another, and r²SCAN+rVV10 mostly binds too strongly, so the true rate is probably higher, and may lie outside the range. A reaction may come first.", "150 °C": {"r²SCAN+rVV10": -9, "range_over_the_functionals": [-9, -4]}, "300 °C": {"r²SCAN+rVV10": -2, "range_over_the_functionals": [-3, 1]}}, "in_r²SCAN+rVV10": {"geometry": {"about": "A bond here is a distance within 0.4 Å of the sum of two covalent radii, or 0.3 Å with H.", "binding": "Its N is bonded to 1 Sn of the surface. It donates 1 hydrogen bond.", "bonds_to_the_surface": {"adsorbate N (which had bonds to 3 H) to surface Sn (which had bonds to 5 O)": {"ang": [2.22], "bond_index_ICOBI": [0.45]}}, "hydrogen_bonds_ang": [{"adsorbate N–H···O": 1.94}], "height_of_its_lowest_N_over_the_outermost_O_ang": 0.74, "its_most_changed_bonds_free_and_adsorbed_ang": {"N–H": [[1.013, 1.037], [1.013, 1.015], [1.013, 1.015]]}, "angles_free_and_adsorbed_deg": {"at its bonded N": [[106.4, 106.5, 106.5], [107.8, 110.1, 110.1]]}, "largest_move_in_the_slab_but_for_H_ang": {"O": 0.17}, "shortest_distance_to_its_periodic_images_ang": 10.26}, "parts_of_the_energy_eV": {"straining_the_slab": 0.24, "straining_the_adsorbate": 0.03, "joining_the_two_in_those_shapes": -2.25}, "rVV10's_term_within_the_whole_eV": -0.17, "bader_charges_e": {"net_on_the_adsorbate's_atoms": 0.17, "at_its_closest_bonds_before_and_after": {"adsorbate N (which had bonds to 3 H)": [-1.05, -1.17], "surface Sn (which had bonds to 5 O)": [2.53, 2.56]}}, "dipole_of_the_free_adsorbate_debye": 1.5, "shift_of_the_vacuum_level_on_adsorption_eV": -0.73, "vibrations": {"about": "Harmonic and unscaled. The slab is fixed. Modes against the surface are rough, and those under 100 cm⁻¹ aren't listed.", "free_per_cm": [3594, 3594, 3467, 1668, 1667, 1039], "adsorbed_per_cm": [3569, 3499, 3125, 1652, 1628, 1266, 783, 690, 376, 283, 166, 145], "change_of_zero_point_energy_on_adsorption_eV": 0.13}, "structure": {"about": "In Å, from the slab's nearest atom, with z along the outward normal.", "cell_ang": [[11.709, 0.0, 0.0], [4.018, 10.997, 0.0], [0.0, 0.0, 30.0]], "adsorbate": ["N 1.60 -2.29 0.76", "H 1.14 -3.07 1.22", "H 1.01 -1.44 0.81", "H 2.49 -2.13 1.22"], "nearest_atoms_of_the_slab": ["O 0.00 0.00 0.00", "Sn 1.82 -2.60 -1.43", "O -0.26 -2.52 -1.40", "O 2.46 -0.62 -1.40", "O 1.19 -4.57 -1.27", "O 3.88 -2.69 -1.27", "Sn -1.41 -0.79 -1.19", "Sn 1.23 1.05 -1.19", "O 3.71 -5.31 0.01", "Sn -0.81 -4.46 -1.59", "Sn 4.47 -0.77 -1.59", "O -2.70 -1.71 0.01", "O 2.53 1.95 0.01"]}}, "orbital_levels_from_the_vacuum_eV": {"about": "A thin slab's edges differ from a thick crystal's, and may be those of either face. An empty level within 1.2 eV of the vacuum is left out.", "r²SCAN+rVV10": {"clean_slab_over_the_whole_zone": {"highest_filled": -7.83, "lowest_empty": -6.4}, "free_adsorbate": {"highest_filled": -6.49}, "with_the_adsorbate_on_the_mesh": {"highest_filled": -7.13, "lowest_empty": -5.64, "shares_of_those_on_the_adsorbate": [0.0, 0.01]}}, "HSE06": {"clean_slab_over_the_whole_zone": {"highest_filled": -8.64, "lowest_empty": -6.22}, "free_adsorbate": {"highest_filled": -7.36}, "with_the_adsorbate_on_the_mesh": {"highest_filled": -7.93, "lowest_empty": -5.45, "shares_of_those_on_the_adsorbate": [0.0, 0.0]}}}, "runs_below": "They are those on the slab with its adsorbate, and any that ran out of memory. The references' had like inputs, and are left out with their warnings. The first steps were stopped after six on purpose, which the DFT code can call a failure.", "run_times": ["search for poses with the learned potential PET-MAD-S 1.6.0 and D3 (148 atoms): 1,069 s on 16 vCPUs (AMD EPYC).", "r²SCAN+rVV10 first steps from several poses in the DFT code (148 atoms): 190 s on 8 vCPUs (AMD EPYC).", "r²SCAN+rVV10 forces at displaced structures, for vibrations, in the DFT code (148 atoms): 1,009 s on 8 vCPUs (AMD EPYC).", "r²SCAN+rVV10 single point (148 atoms): 227 s on 8 vCPUs (AMD EPYC).", "rev-vdW-DF2 and RPBE single points (148 atoms): 46 s on 8 vCPUs (AMD EPYC).", "HSE06 single point (148 atoms): 21 s on one H200.", "ωB97M-V single point (148 atoms): 32 s on one H200."]}